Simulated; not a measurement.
{"formula": "CaPt2Si", "space_group": "Pnma", "property": "orbital make-up of the electronic states", "method": {"name": "r²SCAN, with Löwdin's projections of the states", "program": "our DFT code", "known_error": "In our tests on 61 crystals, our DFT code and VASP agreed within 0.05 eV on a centre and 1 point on a share nine times in ten, but another choice of orbitals often changes a share by 10 to 60% of itself, and typically moves a centre by 0.1 eV, or by 0.3 for an early metal's d and 0.7 for a metal's p."}, "notes": ["Our DFT code projects the states on free atoms' orbitals, made orthogonal by Löwdin's method, and our own script averages over energy, so counts and shares are approximate.", "A shell's centre is the mean energy of the middle 80% of its filled states, over all its element's atoms, and its marks are the means around their 10% and 90% points. Its count includes its share of the bonds, so a formally empty shell has one too.", "Energies are from the Fermi level, and states are counted down to −12 eV, or −17 for Si 3p. A shell may have gaps between its marks, so its centre is a mean and needn't be a level. Weight in a distant band can pull a mark far out, and the centre too.", "Densities of states are of both spins, and are converged to about 5%, except beside narrow peaks and in dips. Those at the Fermi level are averaged over about 0.1 eV, so beside a steep edge they take in its tail.", "The rest of the states lies in shells that aren't named, such as most elements' outer s, or in no orbital, as between the atoms. Most metals' empty p shells aren't projected on, so their neighbours' counts and shares take in part of that weight.", "The empty d shell of Ca is projected on for the shares, and not for the counts.", "The d shell of Ca is wide enough to take in part of the neighbours' states, so its weight at the Fermi level can be too high.", "These states are calculated without spin–orbit coupling, which would split Pt 5d."], "structure": {"cell": {"a": 7.37, "b": 6.885, "c": 5.514}, "sites": [["Ca", "4c", 0.0222, 0.25, 0.1258], ["Pt", "8d", 0.1697, 0.0528, 0.6042], ["Si", "4c", 0.3748, 0.25, 0.8741]], "relaxed_in": "r²SCAN", "starting_structure": "a calculated one from the Alexandria database"}, "values": {"filled_shells": {"Pt 5d": {"electrons_per_atom": 9.2, "centre_eV": -3.46, "lower_mark_eV": -5.6, "upper_mark_eV": -1.6}, "Si 3p": {"electrons_per_atom": 3.1, "centre_eV": -4.07, "lower_mark_eV": -6.7, "upper_mark_eV": -0.7}}, "states_at_the_fermi_level_per_eV_per_atom": 0.31, "mean_states_per_eV_per_atom_in_ranges_from_the_fermi_level": {"−1.5 to 0 eV": 0.44, "−0.3 to 0 eV": 0.34, "0 to 0.3 eV": 0.27, "0 to 1.5 eV": 0.32}, "shares_at_the_fermi_level_percent": {"Pt 5d": 32, "Si 3p": 27, "Ca 3d": 17, "the rest": 24}, "states_at_the_fermi_level_per_eV_per_atom_of_its_element": {"Ca 3d": 0.21, "Pt 5d": 0.2, "Si 3p": 0.33}}, "ground_state": {"method": "r²SCAN", "program": "our DFT code", "energy_above_hull_meV_per_atom": 50, "magnetic_order": "none"}, "notes_on_the_results": {"notes": ["Within 1.5 eV of the Fermi level the density of states, per eV and atom and averaged over about 0.1 eV, is highest (1.04) at the lower end of that range. Within 1.5 eV of the Fermi level it is lowest (0.26) at +0.25 eV.", "The remaining notes are on the crystal's structure and ground state.", "The crystal lies 50 meV per atom above another structure of this formula, one from our own calculations in space group Cmcm."]}, "run_times": {"this_property": ["Our DFT code, r²SCAN single point with density of states, 2 runs (16 atoms, 175 k-points, 1,080-point k-mesh for the density of states): 48 to 67 s each on 16 vCPUs (Intel Xeon).", "Of these, the runs added for the analysis of the shells (methods run: r²SCAN) used 13 vCPU-minutes.", "Of these, the runs added for the analysis of the Fermi level (methods run: r²SCAN) used 18 vCPU-minutes.", "A calculation may also rest on runs that weren't added for it."]}}